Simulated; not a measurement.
{"formula": "BaZn2V2O8", "space_group": "R-3", "property": "effective masses", "method": {"name": "r²SCAN without spin–orbit coupling or phonons, as the bare bands' conductivity masses, averaged over each edge's carriers at 300 K", "program": "The DFT code and BoltzTraP2 26.3.1"}, "notes": ["A carrier's mass is the harmonic mean over directions.", "The distance to the next band is the least at one k-point, among the states within 0.1 eV of the edge.", "Values are capped at 50 mₑ. A heavier mass is only rough, and the interpolation's noise can make it far too light.", "Coordinates of k are in the reciprocal axes of the conventional cell.", "The remaining notes are on the crystal's structure and ground state.", "In our tests on thirteen oxides of pentavalent V, the gap in r²SCAN was from 13% narrower than the measured one to 30% wider, and more often wider."], "caution": "Some of these results are doubtful; see the notes after them.", "values": {"electron_mass_mₑ": 7.6, "electron_masses_by_direction_mₑ": {"in the ab plane": 6.5, "along c": 11}, "electron_density_of_states_mass_mₑ": 17, "effective_density_of_conduction_states_at_300_K_per_cm3": 1.7e+21, "conduction_bottom_at": "near k = (0.5, −0.13, 0.7)", "distance_to_the_next_conduction_band_eV": 0.02, "hole_mass_mₑ": 2.8, "hole_masses_by_direction_mₑ": {"in the ab plane": 1.9, "along c": "over 50"}, "hole_density_of_states_mass_mₑ": 7.4, "effective_density_of_valence_states_at_300_K_per_cm3": 5e+20, "valence_top_at": "near k = (0.33, 0.33, 0.02)", "distance_to_the_next_valence_band_eV": 0.45}, "structure": {"cell": {"a": 5.072, "c": 22.479}, "sites": [["Ba", "3a", 0, 0, 0], ["Zn", "6c", 0, 0, 0.1724], ["V", "6c", 0, 0, 0.4236], ["O", "6c", 0, 0, 0.3498], ["O", "18f", 0.0006, 0.3482, 0.7799]], "relaxed_in": "r²SCAN", "starting_structure": "a calculated one from the Open Quantum Materials Database"}, "ground_state": {"method": "r²SCAN", "program": "dft", "energy_above_hull_meV_per_atom": 0, "magnetic_order": "none"}, "notes_on_the_results": {"notes": ["Holes, whose edge lies at a point near k = (0.33, 0.33, 0.02): 1.87 mₑ in the ab plane and 390 along c, with a harmonic mean of 2.80. Their density-of-states mass, with all bands and valleys, is 7.37 mₑ. At the edge's own wavevector, the next band lies 0.63 eV lower. Among the states within 0.1 eV of the edge, that vertical distance falls to about 0.45 eV."], "on_the_method": {"known_error": "We have no test on bands as narrow as its electrons', whose masses depend strongly on the functional, and whose real carriers often hop as small polarons, while in our tests the holes' masses of nine semiconductors were 13% off HSE06's."}}, "run_times": {"this_property": ["r²SCAN single point with band energies, 3 runs (13 atoms, 64 k-points): from 6 s (bands at 2 k-points) to 12 s (bands at 56 k-points) on 4 vCPUs (AMD EPYC), summing to 28 s.", "r²SCAN single point with band energies, 3 runs (13 atoms, 64 k-points): from 13 s to 16 s (both of those: bands at 320 k-points) on 16 vCPUs (AMD EPYC), summing to 44 s.", "BoltzTraP2, band interpolation and Boltzmann transport (13 atoms, 6 bands, 336 irreducible k-points): 7 s on 4 vCPUs (Intel Xeon).", "Together these used 14 vCPU-minutes."]}}